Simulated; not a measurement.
{"formula": "KTl2BSe3", "space_group": "P2_1/m", "property": "effective masses", "method": {"name": "r²SCAN+rVV10 without spin–orbit coupling or phonons, as the bare bands' conductivity masses, averaged over each edge's carriers at 300 K", "program": "The DFT code and BoltzTraP2 26.3.1", "known_error": "Without spin–orbit coupling, masses in compounds of Tl, Pb, Bi, Po or At can be far off, and in our tests on two lead chalcogenides were about four times the measured ones or more."}, "notes": ["A carrier's mass is the harmonic mean over directions.", "The distance to the next band is the least at one k-point, among the states within 0.1 eV of the edge.", "Spin–orbit coupling on its heavy atoms can change the masses markedly.", "Coordinates of k are in the reciprocal axes of the conventional cell.", "The remaining notes are on the crystal's structure and ground state.", "The gap in r²SCAN+rVV10 is typically 20 to 30% too narrow, by our tests.", "With spin–orbit coupling a gap in r²SCAN+rVV10 is usually too narrow, so it needn't be nearer the real one than the gap without."], "structure": {"cell": {"a": 5.58, "b": 10.082, "c": 6.862, "beta": 96.5}, "sites": [["K", "2e", 0.221, 0.25, 0.0422], ["Tl", "4f", 0.2554, 0.5489, 0.6547], ["B", "2e", 0.6064, 0.25, 0.7355], ["Se", "2e", 0.3222, 0.25, 0.5371], ["Se", "4f", 0.2603, 0.5823, 0.1614]], "relaxed_in": "r²SCAN+rVV10", "starting_structure": "a calculated one, made by putting other elements into a structure from the Materials Project or the Crystallography Open Database and relaxing it with the learned potential PET-OMat"}, "values": {"electron_mass_mₑ": 0.54, "electron_masses_by_direction_mₑ": {"along b": 0.27, "at 14° from the normal to the ab plane": 0.76, "at 14° from a": 1.8}, "electron_density_of_states_mass_mₑ": 0.98, "effective_density_of_conduction_states_at_300_K_per_cm3": 2.4e+19, "conduction_bottom_at": "near k = (0.05, 0, −0.45)", "distance_to_the_next_conduction_band_eV": 0.39, "hole_mass_mₑ": 0.55, "hole_masses_by_direction_mₑ": {"at 11° from [10−1]": 0.28, "along b": 0.65, "at 23° from [101]": 3.0}, "hole_density_of_states_mass_mₑ": 0.83, "effective_density_of_valence_states_at_300_K_per_cm3": 1.9e+19, "valence_top_at": "near k = (0.05, 0, −0.45)", "distance_to_the_next_valence_band_eV": 0.42}, "ground_state": {"method": "r²SCAN+rVV10", "program": "dft", "energy_above_hull_meV_per_atom": 9, "magnetic_order": "none"}, "run_times": {"this_property": ["r²SCAN+rVV10 single point with band energies, 6 runs (14 atoms, 24 k-points): from 9 s (bands at 52 k-points) to 33 s (bands at 320 k-points) on 16 vCPUs (Intel Xeon), summing to 2.4 min.", "r²SCAN+rVV10 single point with band energies (14 atoms, 24 k-points, bands at 1 k-point): 13 s on 4 vCPUs (Intel Xeon).", "BoltzTraP2, band interpolation and Boltzmann transport (14 atoms, 4 bands, 799 irreducible k-points): 21 s on 4 vCPUs (AMD EPYC).", "Together these used 40 vCPU-minutes."]}}